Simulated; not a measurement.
{"formula": "In2GaAlTe4", "space_group": "C2", "property": "effective masses", "method": {"name": "r²SCAN+rVV10 without spin–orbit coupling or phonons, as the bare bands' conductivity masses, averaged over each edge's carriers at 300 K", "program": "The DFT code and BoltzTraP2 26.3.1", "known_error": "In our tests against HSE06 with spin–orbit coupling, r²SCAN's mean masses were 8% off for the electrons of 12 semiconductors and 13% off for the holes of nine, which were mostly too light."}, "notes": ["A carrier's mass is the harmonic mean over directions.", "The distance to the next band is the least at one k-point, among the states within 0.1 eV of the edge.", "Spin–orbit coupling on its heavy atoms can change the masses markedly.", "Coordinates of k are in the reciprocal axes of the conventional cell.", "The remaining notes are on the crystal's structure and ground state.", "Without spin–orbit coupling, a narrow gap in r²SCAN+rVV10 of a compound of Sb, Te, Hg or Tl can be too wide as well as too narrow."], "structure": {"cell": {"a": 8.89, "b": 10.439, "c": 7.126, "beta": 128.2}, "sites": [["In", "2a", 0, 0, 0], ["In", "2b", 0, 0.2508, 0.5], ["Ga", "2a", 0, 0.4194, 0], ["Al", "2b", 0, 0.6703, 0.5], ["Te", "4c", 0.2071, 0.5295, 0.429], ["Te", "4c", 0.2175, 0.7795, 0.9253]], "relaxed_in": "r²SCAN+rVV10", "starting_structure": "a calculated one from the Alexandria database"}, "values": {"electron_mass_mₑ": 0.32, "electron_masses_by_direction_mₑ": {"at 3° from the normal to the ab plane": 0.13, "at 3° from a": 1.2, "along b": 1.7}, "electron_density_of_states_mass_mₑ": 1.6, "effective_density_of_conduction_states_at_300_K_per_cm3": 5.1e+19, "conduction_bottom_at": "near k = (0.04, 0.59, −0.29)", "distance_to_the_next_conduction_band_eV": 0.66, "hole_mass_mₑ": 0.76, "hole_masses_by_direction_mₑ": {"along b": 0.61, "at 2° from the normal to the bc plane": 0.79, "at 2° from c": 0.95}, "hole_density_of_states_mass_mₑ": 2.1, "effective_density_of_valence_states_at_300_K_per_cm3": 7.4e+19, "valence_top_at": "near k = (0, 0.67, 0)", "distance_to_the_next_valence_band_eV": 0.09}, "ground_state": {"method": "r²SCAN+rVV10", "program": "dft", "energy_above_hull_meV_per_atom": 118, "magnetic_order": "none"}, "run_times": {"this_property": ["r²SCAN+rVV10 single point with band energies, 6 runs (8 atoms, 90 k-points): from 9 s (bands at 64 k-points) to 35 s (bands at 320 k-points) on 16 vCPUs, summing to 2.0 min.", "r²SCAN+rVV10 single point with band energies (8 atoms, 90 k-points, bands at 2 k-points): 15 s on 4 vCPUs (AMD EPYC).", "BoltzTraP2, band interpolation and Boltzmann transport (8 atoms, 3 bands, 744 irreducible k-points): 29 s on 4 vCPUs (AMD EPYC).", "Together these used 35 vCPU-minutes."]}}